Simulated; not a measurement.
{"formula": "Ba2PtSe", "space_group": "P4/mmm", "property": "band gap", "method": {"name": "HSE06, without phonons or spin–orbit coupling, but for the values that name the coupling", "program": "dft", "known_error": "In our tests on nine compounds of Pd, Pt or Ir without moments, none an oxide, fluoride or chloride, HSE06 missed the measured gap by 0.3 eV on average, either way."}, "notes": ["The change that spin–orbit coupling makes to the gap is from HSE06 made self-consistent with it."], "values": {"band_gap_eV": 1.6, "gap_type": "direct", "valence_top_at": "R", "conduction_bottom_at": "R", "least_direct_gap_eV": 1.6, "band_gap_with_spin_orbit_eV": 1.52, "least_direct_gap_with_spin_orbit_eV": 1.52}, "structure": {"cell": {"a": 4.587, "c": 6.481}, "sites": [["Ba", "1a", 0, 0, 0], ["Ba", "1d", 0.5, 0.5, 0.5], ["Pt", "1b", 0, 0, 0.5], ["Se", "1c", 0.5, 0.5, 0]], "relaxed_in": "r²SCAN+rVV10", "starting_structure": "a calculated one from the Alexandria database"}, "ground_state": {"method": "r²SCAN+rVV10", "program": "dft", "energy_above_hull_meV_per_atom": 100, "band_gap_eV": 1.53, "band_gap_with_spin_orbit_eV": 1.33, "magnetic_order": "none"}, "run_times": {"this_property": ["HSE06 single point with band energies (4 atoms, 64 k-points, bands at 1 k-point): 12 s on 16 vCPUs (Intel Xeon).", "HSE06 single point (4 atoms, 32 k-points): 13 s on 16 vCPUs (Intel Xeon).", "HSE06+SOC single point (4 atoms, 32 k-points): 14 s on 16 vCPUs (AMD EPYC).", "Together these used 10 vCPU-minutes."]}}